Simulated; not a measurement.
{"formula": "TaMn4Ru", "space_group": "F-43m", "property": "relaxed structure and formation energy", "method": {"name": "r²SCAN", "program": "dft", "known_error": "On magnetic metals in our tests, it missed measured formation enthalpies by 0.08 eV per atom and volumes by 2% on average. Its competing phases and elements may have used any of our builds. Put on one zero, their energies agreed within 0.13 meV per atom in nine of ten, but about one magnetic run in fifty ended in another state."}, "notes": ["A learned potential took the relaxation's first steps, and DFT finished it. No distortion of lower symmetry was looked for, except any that an order of spins or orbitals brings, so the crystal may be unstable against one.", "The values with spin–orbit coupling rest on a further run, with no atom moved and the spins started along c. All the others leave it out.", "The hull is built from a list of measured and predicted phases of these elements, in the same method. Most of those were relaxed by a learned potential and then loosely by DFT, which in a few left the potential's cell as it was.", "In our tests the cohesive energies of 22 transition metals missed by 0.4 eV per atom on average, and a compound carries its elements' errors in proportion.", "The states at the Fermi level are averaged over about 0.1 eV.", "The formation energy is relative to bcc Ta, antiferromagnetic δ-Mn (lower in r²SCAN than its usual form) and hcp Ru.", "Our list of phases has no other structure of this formula, so none was compared.", "r²SCAN can give a metal moments that are too large, or that the real one lacks, and can choose the wrong order."], "caution": "Some of these results are doubtful; see the notes after them.", "values": {"formation_energy_eV_per_atom": 0.003, "energy_above_hull_meV_per_atom": 160, "cohesive_energy_eV_per_atom": 4.53, "band_gap_eV": 0.0, "states_at_fermi_level_per_eV_per_atom": 0.63, "unenhanced_sommerfeld_coefficient_mJ_per_K2_per_mol_of_atoms": 1.47, "density_g_per_cm3": 10.39, "volume_Å3_per_atom": 13.37, "magnetic_order": "ferrimagnetic", "kind_of_order_is_decided_in_this_method": false, "net_moment_μB_per_formula_unit": 1.08, "formation_energy_with_spin_orbit_eV_per_atom": 0.0, "band_gap_with_spin_orbit_eV": 0.0, "states_at_fermi_level_with_spin_orbit_per_eV_per_atom": 0.65, "dimensions_of_bonding": 3, "is_polar": false, "nearest_neighbours_Å": {"Mn–Mn": 2.41, "Mn–Ru": 2.84, "Ta–Mn": 2.84}, "neighbours": {"Ta": "12 Mn at 2.84 Å and 4 Ru at 2.96 Å", "Mn": "6 Mn (3 at 2.41 and 3 at 2.43 Å), 3 Ru at 2.84 Å and 3 Ta at 2.84 Å [icosahedron]", "Ru": "12 Mn at 2.84 Å and 4 Ta at 2.96 Å"}, "lowest_mixture_of_other_formulas": [{"formula": "Mn", "share_of_atoms": 0.556}, {"formula": "Ta2MnRu3", "space_group": "P4/mmm", "share_of_atoms": 0.333, "formation_energy_eV_per_atom": -0.429, "structure_is_from": "Alexandria"}, {"formula": "TaMn", "space_group": "Pm-3m", "share_of_atoms": 0.111, "formation_energy_eV_per_atom": -0.131, "structure_is_by_analogy": true}], "energy_above_that_mixture_meV_per_atom": 160}, "structure": {"cell": {"a": 6.846}, "sites": [["Ta", "4a", 0, 0, 0], ["Mn", "16e", 0.6246, 0.6246, 0.6246], ["Ru", "4c", 0.25, 0.25, 0.25]], "relaxed_in": "r²SCAN", "before_relaxation": {"source": "a calculated one from the Alexandria database", "space_group": "F-43m", "cell": {"a": 6.688}, "sites": [["Ta", "4a", 0, 0, 0], ["Mn", "16e", 0.6255, 0.6255, 0.6255], ["Ru", "4c", 0.25, 0.25, 0.25]]}}, "notes_on_the_results": {"notes": ["The magnetic order is undecided, since the lowest states are too close to rank with confidence.", "In its magnetic order, a distortion strains the crystal by up to 2.7% and shifts atoms by up to 0.02 Å, which is averaged out in the structure that is given."]}, "run_times": {"relaxation_and_ground_state": ["The learned potential PET-OMat, first guess at the structure, which DFT may not use (6 atoms): 11 s on 4 vCPUs (AMD EPYC).", "r²SCAN single point, 21 runs: from 7 s (6 atoms, 5×5×5 k-mesh, spin-polarised) to 45 s (6 atoms, 10×10×10 k-mesh, spin-polarised) on 4 vCPUs (AMD EPYC), summing to 6.8 min.", "r²SCAN single point, 2 runs (12 atoms, 256 k-points, spin-polarised, light settings): 12 to 17 s each on 16 vCPUs (AMD EPYC).", "r²SCAN relaxation, 2 runs (6 atoms, 8×8×8 k-mesh, spin-polarised, 6 steps): 14 to 18 s each on 4 vCPUs (AMD EPYC).", "r²SCAN relaxation, 7 runs (spin-polarised): from 15 s (6 atoms, 8×8×8 k-mesh, 4 steps) to 33 s (12 atoms, 256 k-points, 10 steps) on 16 vCPUs (AMD EPYC), summing to 2.8 min.", "r²SCAN single point, 2 runs (6 atoms, 8×8×8 k-mesh, spin-polarised, light settings): 22 to 23 s each on 4 vCPUs (AMD EPYC).", "r²SCAN single point with band energies (6 atoms, 10×10×10 k-mesh, bands at 433 k-points, spin-polarised): 29 s on 16 vCPUs (AMD EPYC).", "r²SCAN single point with density of states (6 atoms, 6×6×6 k-mesh, 12×12×12 k-mesh for the density of states, spin-polarised): 15 s on 16 vCPUs (AMD EPYC).", "r²SCAN+SOC single point with density of states (6 atoms, 6×6×6 k-mesh, 12×12×12 k-mesh for the density of states): 70 s on 16 vCPUs (AMD EPYC).", "Together these used 1.9 vCPU-hours."]}}